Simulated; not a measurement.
{"formula": "WCrAl", "space_group": "P3m1", "property": "magnetic ground state among collinear orders", "method": {"name": "r²SCAN", "program": "dft", "known_error": "On metals of V to Ni other than oxides and halides in our tests, it told rightly whether a magnet has a net moment or is an antiferromagnet in 82 of 96, made strong magnets' net moments 14% too large on average, and gave moments to 13 of 22 that have no magnetic order. Its competing phases and elements may have used any of our builds. Put on one zero, their energies agreed within 0.13 meV per atom in nine of ten, but about one magnetic run in fifty ended in another state."}, "notes": ["The moments are spins alone, and a site's is that within a sphere whose radius is about 0.4 of its atom's shortest bond.", "The values with spin–orbit coupling rest on a further run, with no atom moved and the spins started along c. All the others leave it out.", "r²SCAN puts the magnetic metals Cr, Fe and Co too low in energy beside many of their compounds, so one that has been made can seem unstable, most of all where that element is among its competing phases.", "Plain r²SCAN's moments in the antiferromagnetic metals that we tested were about right where the measured ones are large, but 1 to 2 μB too high where those are about 2 μB or less. Plain r²SCAN also gives moments, small or large, to many metals that have no magnetic order."], "caution": "Some of these results are doubtful; see the notes after them.", "structure": {"cell": {"a": 4.304, "c": 2.677}, "sites": [["W", "1a", 0, 0, 0], ["Cr", "1b", "1/3", "2/3", 0.2559], ["Al", "1c", "2/3", "1/3", 0.5881]], "relaxed_in": "r²SCAN", "starting_structure": "a calculated one from the Alexandria database"}, "values": {"magnetic_order": "antiferromagnetic", "kind_of_order_is_decided_in_this_method": true, "net_moment_μB_per_formula_unit": 0.0, "site_moments_μB": {"W": [0.58, -0.58], "Cr": [2.03, -2.03]}, "with_spin_orbit": {"sizes_of_spin_moments_μB": {"W": 0.57, "Cr": 2.02}}, "without_it_on_the_same_k_points": {"sizes_of_spin_moments_μB": {"W": 0.58, "Cr": 2.02}}, "list_of_orders": [{"order": "the ground state's order (spins opposed in all of the Cr–Cr pairs at 2.66 Å)", "energy_meV_per_magnetic_atom": -145}, {"order": "no moments", "energy_meV_per_magnetic_atom": 0}]}, "ground_state": {"method": "r²SCAN", "program": "dft", "energy_above_hull_meV_per_atom": 136}, "notes_on_the_results": {"notes": ["By their coarse meshes of k-points, the list's energies can be several meV off.", "Spins are opposed in all of the Cr–Cr pairs at 2.68 Å. The spins form alternating (001) layers, 2.7 Å apart.", "This is the lowest state found from 12 collinear starts. The list's distances and energies, per Cr, are from rougher runs with fewer k-points, on the structure relaxed from parallel spins. With the two compared states relaxed and with the full k-points, this state lies 166 meV per Cr below the state without moments."]}}